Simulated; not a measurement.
{"formula": "Y2Ni4RuGe3", "space_group": "P-4m2", "property": "Mössbauer parameters", "of": {"nucleus": "99Ru"}, "method": {"name": "r²SCAN", "program": "dft", "known_error": "In our tests its isomer shifts missed 11 measured ones by 0.06 mm/s on average, of a range of 1.9."}, "notes": ["The parameters are for atoms at rest. Velocities are for the γ ray of 89.4 keV. The coupling is eQVzz, for the excited level's tabulated quadrupole moment Q of +231 mb (Stone, IAEA, INDC(NDS)-0833, 2021).", "The hyperfine field rests on the calculated magnetic order, leaves out its orbital and dipolar parts, which can be as large, and isn't given as a value. In our tests on two oxides, with parallel spins, it was 0.9 and 2.9 times the measured one.", "The isomer shift is against Ru metal, from the density at the nucleus by a straight line that is fitted to the measured shifts of 11 sites. Four of those are complex ions, which we calculated in salts of our own choice. We haven't compared this nucleus's calculated couplings with measured ones.", "The gradients are those of the magnetic state, whose order, uneven filling of the orbitals or slight distortion can give a site a gradient or an asymmetry that the structure's symmetry forbids.", "The remaining notes are on the crystal's structure and ground state.", "r²SCAN can give a metal moments that are too large, or that the real one lacks, and can choose the wrong order."], "caution": "The crystal's structure or ground state is in some doubt; see the notes after the results.", "values": {"sites": {"Ru": {"isomer_shift_mm_per_s": -0.13, "quadrupole_coupling_mm_per_s": -0.34, "Vzz_1e21_V_per_m2": -4.35, "asymmetry": 0, "Vzz_axis": "along c", "contact_hyperfine_field_T": null}}}, "structure": {"cell": {"a": 3.986, "c": 9.924}, "sites": [["Y", "2g", 0, 0.5, 0.2467], ["Ni", "1a", 0, 0, 0], ["Ni", "1b", 0.5, 0.5, 0], ["Ni", "2g", 0, 0.5, 0.6345], ["Ru", "1c", 0.5, 0.5, 0.5], ["Ge", "1d", 0, 0, 0.5], ["Ge", "2g", 0, 0.5, 0.8712]], "relaxed_in": "r²SCAN", "starting_structure": "a calculated one from the Alexandria database"}, "ground_state": {"method": "r²SCAN", "program": "dft", "energy_above_hull_meV_per_atom": 52, "magnetic_order": "ferromagnetic"}, "notes_on_the_results": {"notes": ["At Ru the calculation gives a contact hyperfine field of −18.8 T, counted as positive along the crystal's net spin moment.", "By Löwdin's projections, Ru's d orbitals hold 7.39 electrons, and dxy + dx²−y² − (dxz + dyz)/2 − dz² is −0.18, with z along the axis of Vzz. These counts move charge from anions to cations, so they compare only between sites with like neighbours, and to about 0.03 electron. A positive imbalance makes Vzz more positive, but uneven p orbitals, which aren't counted, often outweigh it.", "The remaining notes are on the crystal's structure and ground state.", "The ground state leaves out spin–orbit coupling, which is strong on Ru, and can change or remove the moments, and with them the order and any gap."]}, "run_times": {"this_property": ["r²SCAN single point with electric field gradients, 2 runs (10 atoms, spin-polarised): 1.9 min (1,152 k-points) and 3.5 min (2,560 k-points) on 16 vCPUs (AMD EPYC).", "r²SCAN single point (10 atoms, 648 k-points, spin-polarised): 63 s on 16 vCPUs (AMD EPYC).", "Together these used 1.7 vCPU-hours."]}}